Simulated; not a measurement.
{"formula": "OsTe2", "space_group": "Pnnm", "property": "point defect", "of": {"defect": "As on Te's site"}, "method": {"name": "r²SCAN supercell at one k-point, searched from several starting structures in PBEsol, corrected for its size, and set against HSE06's band edges", "program": "VASP 6.6.1, with our DFT code for the band edges and the permittivity, and pydefect 0.10.1 for the correction", "known_error": "Twenty-four acceptors' levels were 0.26 eV from measured ones on average, and mostly too deep; formation energies were 0.5 eV off for Schottky and Frenkel pairs, nearly all in halides, and a like calculation of neutral oxygen vacancies was 0.8 eV off."}, "notes": ["Charges from +1 to −1 were calculated, in a supercell of 48 atoms whose images lie 10.6 Å apart. There, at one mean-value k-point, away from Γ, VASP relaxed nine defect structures with PBEsol, and then, with r²SCAN, the best at each charge that the defect held. A relaxation stops, often at its first step in the second functional, once it is predicted to gain under 4 meV more in the first or 8 meV in the second, and that gain is counted. One that runs out of steps may have up to 50 meV left. The size correction (after Kumagai and Oba) uses a static permittivity of 18 to 27 by axis.", "This method has missed carriers that trap themselves on low-spin Co in its oxides, so it may miss one on Os here, and a level near a band edge may in truth be deeper."], "caution": "Some of these results are doubtful; see the notes after them.", "structure": {"cell": {"a": 5.32, "b": 6.436, "c": 4.072}, "sites": [["Os", "2a", 0, 0, 0], ["Te", "4g", 0.2224, 0.367, 0]], "relaxed_in": "r²SCAN", "starting_structure": "a calculated one from the Materials Cloud three-dimensional crystals database, as copied in the data set Massive Atomic Diversity"}, "values": {"host_band_gap_eV": 1.12, "stable_charges": [1, 0, -1], "transition_levels": [{"charges": "+1/0", "above_valence_band_eV": 0.23, "below_conduction_band_eV": 0.9}, {"charges": "0/-1", "above_valence_band_eV": 0.27, "below_conduction_band_eV": 0.86}], "formation_energy_with_fermi_level_at_valence_band_top_eV": {"+1": 0.76, "0": 0.98, "-1": 1.25}, "formation_energy_with_fermi_level_in_mid_gap_eV": 0.69, "growth_for_these_energies": {"favours_the_defect": "most", "chemical_potentials_from_elements_at_0_K_eV": {"As": -0.39, "Te": 0.0}, "in_equilibrium_with": ["solid OsAsTe from Alexandria"]}, "unpaired_electrons": {"+1": 0, "0": 1, "-1": 0}, "capture_of_a_carrier": {"charge_before": 0, "captures": "electron", "zero_phonon_line_eV": 0.86, "relaxation_energy_eV": 0.23, "mean_phonon_energy_meV": 21, "huang_rhys_factor": 10.7, "classical_barrier_to_nonradiative_capture_eV": 0.44, "emission_peak_if_radiative_eV": 0.63, "emission_width_at_300_K_eV": 0.26}}, "ground_state": {"method": "r²SCAN", "program": "our DFT code", "energy_above_hull_meV_per_atom": 0, "magnetic_order": "none"}, "notes_on_the_results": {"notes": ["Aligned by the mean electrostatic potential, HSE06's valence-band top lies 0.30 eV below r²SCAN's, and its conduction-band bottom 0.07 eV above r²SCAN's, whose gap is 0.75 eV with the supercell's settings. These values leave out spin–orbit coupling, which narrows the ground state's gap by 0.03 eV. Unless it is said below, a deep level stays put while those edges move, so its depth changes by that edge's shift.", "At a charge of −1, it has 3 Os at 2.58 Å and 1 Te at 2.83 Å, where Te had 3 Os at 2.65 Å and 1 Te at 2.92 Å. At a charge of 0, with one unpaired electron and 58% of the atoms' spin on two Os, it has 3 Os at 2.51 to 2.58 Å and 1 Te at 2.81 Å, where Te had 3 Os at 2.65 Å and 1 Te at 2.92 Å. At a charge of +1, it has 3 Os at 2.46 to 2.54 Å and 1 Te at 2.79 Å, where Te had 3 Os at 2.65 Å and 1 Te at 2.92 Å.", "At a charge of 0 the defect can capture an electron from the conduction-band bottom, which frees 0.86 eV. The atoms then move, by 2.3 amu^½ Å in mass-weighted distance, and give 0.23 eV to phonons, so the emission peaks at 0.63 eV. Of that relaxation, 0.03 eV is the correction for the cell's size, mostly for the ions' polarisation beyond it. The motion and its forces are only those within the cell. By the forces that set off that motion, the phonons' mean energy is 21 meV, and so the Huang–Rhys factor is 11. That makes the band 0.16 eV wide at half its height in the cold, and 0.26 eV at 300 K. The two states' parabolas cross 0.44 eV up, which is the classical barrier to capture without light. Any error in HSE06's gap passes into these energies. Stiff modes rule the phonons' mean energy, so the Huang–Rhys factor is a lower bound. In our tests in GaN, this method's emission peaks were 0.15 to 0.9 eV too low.", "The level (+1/0) lies inside r²SCAN's own valence band, and would leave the gap if it moved with that edge to HSE06's. The charge 0 is stable by only 0.02 eV, which is within this method's error, so it may not be stable at all. Only the nearest neighbours are listed, so longer bonds may be left out.", "The remaining notes are on the crystal's structure and ground state.", "Without spin–orbit coupling, a narrow gap in r²SCAN of a compound of Sb, Te, Hg or Tl can be too wide as well as too narrow."]}, "run_times": {"this_property": ["Our DFT code, r²SCAN single point (6 atoms, 72 k-points): 5 s on 4 vCPUs (AMD EPYC).", "Our DFT code, HSE06 single point with band energies (6 atoms, 128 k-points, bands at 6 k-points): 76 s on 16 vCPUs (Intel Xeon).", "Our DFT code, HSE06 single point (6 atoms, 128 k-points): 75 s on 16 vCPUs (Intel Xeon).", "Our DFT code, r²SCAN single point with band energies (6 atoms, 180 k-points, bands at 4 k-points): 7 s on 4 vCPUs (AMD EPYC).", "Our DFT code, r²SCAN DFPT Γ-point phonons, permittivity and Born charges with their ground state (6 atoms, 160 k-points, further k-points of its own for the field's response): 35 s on 16 vCPUs (AMD EPYC).", "pydefect, finite-size charge corrections, 10 runs: 3 s each on 4 vCPUs, summing to 30 s.", "Its runs, timed or not, include those on the perfect crystal, and any on an element, but not those behind its hull of competing phases."]}}